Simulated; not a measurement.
{"formula": "Cu4Zr7S16", "space_group": "R3m", "property": "point defect", "of": {"defect": "interstitial Cu"}, "method": {"name": "HSE06 supercell at one k-point, with the atoms held where r²SCAN left them after a search in PBEsol, and corrected for its size", "program": "VASP 6.6.1, with our DFT code for the band gap and the permittivities, and pydefect 0.10.1 for the correction"}, "notes": ["Charges from +3 to −1 were calculated, in a supercell of 81 atoms whose images lie 12.7 Å apart. There, at one mean-value k-point, away from Γ, VASP relaxed nine defect structures with PBEsol, and then, with r²SCAN, the best at each charge that the defect held. A relaxation stops, often at its first step in the second functional, once it is predicted to gain under 4 meV more in the first or 8 meV in the second, and that gain is counted. One that runs out of steps may have up to 50 meV left. The size correction (after Kumagai and Oba) uses a static permittivity of 18 to 30 by axis, from our DFT code's perturbation theory with r²SCAN. That functional gives this crystal a direct gap of only 0.46 eV, so the permittivity is a rough one, from a coarse k-mesh that avoids the points of high symmetry.", "Where Cu has a partly filled d or f shell, its levels are less sure, since its structures and spins come from semilocal functionals, and a hybrid too can misplace such a shell.", "Only its likeliest places were calculated, so a lower one may have been missed. Only the nearest neighbours are listed, so longer bonds may be left out.", "A shallow level's depth isn't the hybrid's own, since the model takes its mass and permittivity from the study in r²SCAN.", "The remaining notes are on the crystal's structure and ground state.", "r²SCAN puts Cu's and Ag's filled d levels too high, so such a compound's gap is typically 0.6 to 1.1 eV too narrow, and can close."], "caution": "Some of these results are doubtful; see the notes after them.", "structure": {"cell": {"a": 7.424, "c": 35.788}, "sites": [["Cu", "3a", 0, 0, 0], ["Cu", "3a", 0, 0, 0.119], ["Cu", "3a", 0, 0, 0.2866], ["Cu", "3a", 0, 0, 0.6202], ["Zr", "3a", 0, 0, 0.8099], ["Zr", "9b", 0.1616, 0.8384, 0.3891], ["Zr", "9b", 0.1676, 0.8324, 0.8931], ["S", "3a", 0, 0, 0.1845], ["S", "3a", 0, 0, 0.4304], ["S", "3a", 0, 0, 0.6838], ["S", "3a", 0, 0, 0.9341], ["S", "9b", 0.1612, 0.8388, 0.7658], ["S", "9b", 0.1678, 0.8322, 0.2642], ["S", "9b", 0.1694, 0.8306, 0.0176], ["S", "9b", 0.1743, 0.8257, 0.5178]], "relaxed_in": "r²SCAN", "starting_structure": "a guess, made by putting other elements into another crystal's structure, and relaxing or resizing it with learned potentials"}, "values": {"host_band_gap_eV": 1.09, "stable_charges": [1, 0], "transition_levels": [{"charges": "+1/0", "above_valence_band_eV": 1.09, "below_conduction_band_eV": 0.0, "kind": "shallow donor"}]}, "ground_state": {"method": "r²SCAN", "program": "our DFT code", "energy_above_hull_meV_per_atom": 0, "magnetic_order": "none"}, "notes_on_the_results": {"notes": ["VASP then ran HSE06 on two of the defect's structures and on the perfect cell, with the atoms held. Those are the states that were stable in r²SCAN or might become so, with any other spin that lay lowest in PBEsol but that neither of the two could hold, and the hybrid hasn't tested any other charge. The valence-band top is the perfect cell's highest level, moved by r²SCAN's step from its k-point to the true top, and the gap of 1.1 eV is HSE06's by our DFT code.", "As the Fermi level rises through the gap, the defect's charge goes from +1 to 0. (+1/0) is shallow: no deeper state of its electron was found, and a hydrogen-like model with a calculated band mass of 0.37 free-electron masses binds it by under 0.01 eV. No negative state was found to be stable in the gap.", "Counting from the valence-band top, the study from r²SCAN's energies, in the same gap, has (+1/0) shallow, under 0.01 eV from the conduction-band bottom by a hydrogen-like model.", "At a charge of +1, it has 4 S at 2.31 Å.", "In HSE06 some of the charge is in a band at a charge of 0, so that state is left out.", "These further numbers aren't settled. A state at a charge of 0 isn't counted, since some of the charge is in a band. If it is counted, then by HSE06's own states, at +1 and 0, (+1/0) lies 0.28 eV inside the conduction band. The energy of so spread an electron depends on the cell. At its one k-point, the perfect crystal's lowest empty level lies 0.43 eV above the conduction-band bottom, and the electron gains up to 0.08 eV by exchange with itself."], "on_the_method": {"known_error": "This sort of defect wasn't checked systematically, but donors' levels deeper than 0.1 eV were 0.3 eV from measured ones on average, and anion vacancies' 0.5 eV."}}, "run_times": {"this_property": ["Our DFT code, r²SCAN single point (27 atoms, 25 k-points): 12 s on 4 vCPUs (AMD EPYC).", "Our DFT code, HSE06 single point (27 atoms, 32 k-points): 97 s on 32 vCPUs (Intel Xeon).", "Our DFT code, r²SCAN single point with band energies (27 atoms, 32 k-points, bands at 4 k-points): 12 s on 4 vCPUs (AMD EPYC).", "Our DFT code, r²SCAN DFPT permittivity and Born charges with their ground state (27 atoms, 25 k-points): 15 min on 16 vCPUs (AMD EPYC).", "Our DFT code, r²SCAN DFPT Γ-point phonons with their ground state (27 atoms, 25 k-points): 4.1 h on 16 vCPUs (Intel Xeon).", "pydefect, finite-size charge corrections, 10 runs: 2 to 3 s each on 4 vCPUs (AMD EPYC), summing to 22 s.", "Its runs, timed or not, include those on the perfect crystal, and the semilocal search for the defect's structures."]}}